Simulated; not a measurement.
{"formula": "K2NF7", "space_group": "P-1", "property": "orbital make-up of the electronic states", "method": {"name": "r²SCAN, with Löwdin's projections of the states", "program": "our DFT code", "known_error": "In our tests on 61 crystals, our DFT code and VASP agreed within 0.05 eV on a centre and 1 point on a share nine times in ten, but another choice of orbitals often changes a share by 10 to 60% of itself, and typically moves a centre by 0.1 eV, or by 0.3 for an early metal's d and 0.7 for a metal's p."}, "notes": ["Our DFT code projects the states on free atoms' orbitals, made orthogonal by Löwdin's method, and our own script averages over energy, so counts and shares are approximate.", "A shell's centre is the mean energy of the middle 80% of its filled states, over all its element's atoms, and its marks are the means around their 10% and 90% points. Its count includes its share of the bonds, so a formally empty shell has one too.", "What a shell has below the lowest energy that is counted, as in the 2s bands of N, O and F, is left out, so its count can be short.", "Energies are from the valence-band top, and states are counted down to −12 eV, or −17 for K 3p. A shell may have gaps between its marks, so its centre is a mean and needn't be a level. Weight in a distant band can pull a mark far out, and the centre too.", "The shares of the highest filled and the lowest empty state are means over any states that are degenerate with them. Those within 0.3 eV can differ, since a flatter band nearby can outweigh that state.", "The rest of the states lies in shells that aren't named, such as most elements' outer s, or in no orbital, as between the atoms. Most metals' empty p shells aren't projected on, so their neighbours' counts and shares take in part of that weight.", "The remaining notes are on the crystal's structure and ground state.", "Where the moments lie on non-metals, the gap in r²SCAN can be far narrower than a hybrid functional's.", "r²SCAN can choose the wrong magnetic order, or give one to a crystal that really has none."], "caution": "The crystal's structure or ground state is in some doubt; see the notes after the results.", "values": {"filled_shells": {"K 3p": {"electrons_per_atom": 6.0, "centre_eV": -9.28, "lower_mark_eV": -9.5, "upper_mark_eV": -9.1}, "N 2p": {"electrons_per_atom": 2.2, "centre_eV": -5.81, "lower_mark_eV": -7.8, "upper_mark_eV": -0.4}, "F 2p": {"electrons_per_atom": 5.2, "centre_eV": -1.87, "lower_mark_eV": -5.7, "upper_mark_eV": -0.3}}, "shares_within_0.3_eV_of_the_valence_band_top_percent": {"F 2p": 95, "N 2p": 3, "the rest": 3}, "shares_within_0.3_eV_of_the_conduction_band_bottom_percent": {"F 2p": 98, "the rest": 1}, "shares_of_the_highest_filled_state_percent": {"F 2p": 94, "N 2p": 4, "the rest": 3}, "shares_of_the_lowest_empty_state_percent": {"F 2p": 97, "N 2p": 1, "the rest": 2}, "other_spins_edge_below_the_valence_band_top_eV": 0.21, "other_spins_edge_above_the_conduction_band_bottom_eV": 4.74, "top_and_bottom_have_opposite_spins": false}, "structure": {"cell": {"a": 7.167, "b": 7.814, "c": 7.987, "alpha": 77.5, "beta": 63.56, "gamma": 63.04}, "sites": [["K", "2i", 0.114, 0.0241, 0.2491], ["K", "2i", 0.3795, 0.9901, 0.7504], ["N", "2i", 0.2987, 0.5742, 0.2933], ["F", "2i", 0.0665, 0.86, 0.011], ["F", "2i", 0.1781, 0.1416, 0.5044], ["F", "2i", 0.1851, 0.4982, 0.2516], ["F", "2i", 0.2659, 0.5106, 0.4749], ["F", "2i", 0.3206, 0.8612, 0.4956], ["F", "2i", 0.4392, 0.1403, 0.99], ["F", "2i", 0.4755, 0.5467, 0.8033]], "relaxed_in": "r²SCAN", "starting_structure": "a calculated one from the Alexandria database"}, "ground_state": {"method": "r²SCAN", "program": "our DFT code", "energy_above_hull_meV_per_atom": 29, "magnetic_order": "ferromagnetic", "kind_of_order_is_decided_in_this_method": false}, "notes_on_the_results": {"notes": ["The highest energy at which K 3p holds most of the states is −9.03 eV, and the next band begins 1.15 eV above that.", "The remaining notes are on the crystal's structure and ground state.", "The magnetic order is undecided, since the lowest states are too close to rank with confidence."]}, "run_times": {"this_property": ["Our DFT code, r²SCAN single point with density of states (20 atoms, 80 k-points, 640-point k-mesh for the density of states, spin-polarised): 3.4 min on 16 vCPUs (Intel Xeon)."]}}